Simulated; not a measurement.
{"formula": "KNiF3", "space_group": "Pm-3m", "property": "relaxed structure and ground state", "method": {"name": "LAK", "program": "VASP 6.6.1", "in_general": "The crystal is relaxed with density functional theory in VASP, a plane-wave PAW code, using LAK, a meta-GGA functional, with spin. DFT starts from a learned potential's guess (PET-MAD or PET-OMat) where that lies near the starting structure, and from the starting structure too where the guess goes far. A few collinear magnetic orders are tried wherever a moment survives, and the relaxation keeps the starting symmetry unless such an order lowers it. All this is at 0 K, for perfectly ordered crystals, without zero-point energy, spin–orbit coupling, a Hubbard U or long-range dispersion forces. VASP gives the energies, forces and stresses, and our own optimiser moves the atoms and the cell, with the stress corrected for the finite cutoff.", "as_run": ["These runs have the setting PREC = Accurate, and the elements' have PREC = Normal."]}, "structure": {"cell": {"a": 4.019}, "sites": [["K", "1a", 0, 0, 0], ["Ni", "1b", 0.5, 0.5, 0.5], ["F", "3c", 0, 0.5, 0.5]], "relaxed_in": "LAK", "starting_structure": "a measured one from the Crystallography Open Database", "before_relaxation": {"space_group": "Pm-3m", "cell": {"a": 4}, "sites": [["K", "1a", 0, 0, 0], ["Ni", "1b", 0.5, 0.5, 0.5], ["F", "3c", 0, 0.5, 0.5]]}}, "values": {"volume_Å3_per_atom": 12.98, "density_g_per_cm3": 3.96, "formation_energy_eV_per_atom": -2.875, "band_gap_eV": 3.71, "least_direct_gap_eV": 3.71, "magnetic_order": "antiferromagnetic", "net_spin_moment_μB_per_formula_unit": 0.0, "largest_atomic_spin_moment_μB": 1.72}, "measured": ["Measured at an unlisted temperature: a = 4.000 Å (Wyckoff, The Structure of Crystals, second edition, 1931; COD 5910032). Cells that old were often given in kX units, and so may be 0.2% too short. The relaxed volume is 1.4% larger."], "notes_on_the_results": {"notes": ["Relaxed KNiF₃: space group Pm-3m, 5 atoms in the primitive cell, 12.98 Å³ per atom, 3.96 g/cm³", "Neighbours: K has 12 F at 2.84 Å [KF₁₂ cuboctahedron]. Ni has 6 F at 2.01 Å [NiF₆ octahedron]. F has 2 Ni at 2.01 Å (180° apart) and 4 K at 2.84 Å. The shortest K–Ni distance is 3.48 Å.", "Formation energy: −2.875 eV per atom, from bcc K (space group Im-3m), ferromagnetic fcc Ni (space group Fm-3m) and F₂ molecules.", "Magnetism: antiferromagnetic, with no net moment. Spins are opposed in all of the Ni–Ni pairs at 4.02 Å and in none at 5.68 Å. The spins form alternating (111) layers, 2.3 Å apart. The pairs that F bridges at over 140° are Ni–F–Ni at 4.02 Å (180°), all opposed. The moments within atomic spheres, whose radii are about 0.4 of each atom's shortest bond and so grow with it, are Ni ±1.72 μB.", "This is the lowest state found from five collinear starts. On the structure relaxed from parallel spins, rougher runs with fewer k-points give the states these energies in meV per Ni, by the share of Ni–Ni pairs that are opposed: this order (all at 4.03 Å), −107; 2/3 at 4.03 Å, −74; 1/3 at 4.03 Å, −35; parallel, 0. With each relaxed and with the full k-points, this state lies 102 meV per Ni below parallel spins. The list leaves out the state without moments, which lies at +1643.", "Band gap (LAK): 3.71 eV, direct. That is in the zone of the magnetic cell, which is twice as large as the crystal's primitive cell and folds its bands.", "These runs have the setting PREC = Accurate, and the elements' have PREC = Normal."]}, "run_times": {"this_calculation": ["VASP, LAK single point, 10 runs: from 44 s (5 atoms, 5×5×5 k-mesh, spin-polarised, light settings) to 11 min (10 atoms, 6×6×6 k-mesh, spin-polarised) on 4 vCPUs, summing to 27 min.", "The learned potential PET-OMat, finite-difference Hessian to precondition DFT's relaxation, 2 runs: 11 s (5 atoms) and 15 s (10 atoms) on 4 vCPUs (AMD EPYC).", "VASP, LAK relaxation (5 atoms, 5×5×5 k-mesh, spin-polarised, 3 steps): 4.6 min on 4 vCPUs (AMD EPYC).", "VASP, LAK relaxation (10 atoms, 4×4×4 k-mesh, spin-polarised, 3 steps): 7.1 min on 16 vCPUs (Intel Xeon).", "VASP, LAK single point with band energies (10 atoms, 6×6×6 k-mesh, bands at 48 k-points, spin-polarised): 10 min on 16 vCPUs (Intel Xeon).", "Together these used 6.7 vCPU-hours."]}}